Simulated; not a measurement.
{"formula": "RhZn3", "space_group": "Pm-3m", "property": "plasma frequency and Fermi velocity", "method": {"name": "r²SCAN", "program": "The DFT code and BoltzTraP2 26.3.1", "known_error": "In our tests on 28 metals, its plasma frequencies missed the measured ones by 13% in the median and were mostly too high, most of all in the magnets Fe and FeSn, at 1.7 and 2.6 times the measured."}, "notes": ["BoltzTraP2 interpolated the bands from 330 irreducible k-points. The sums over the Fermi surface are at 300 K, without spin–orbit coupling. The plasma frequency is Drude's, unscreened. All electrons are taken to have one mean free path λ, which isn't calculated. Correlations that make electrons heavier are left out."], "caution": "The crystal's structure or ground state is in some doubt; see the notes after the results.", "values": {"plasma_frequency_eV": 6.79, "rms_fermi_velocity_1e5_m_per_s": 7.11, "resistivity_times_mean_free_path_1e-16_ohm_m2": 7.84}, "structure": {"cell": {"a": 3.774}, "sites": [["Rh", "1a", 0, 0, 0], ["Zn", "3c", 0, 0.5, 0.5]], "relaxed_in": "r²SCAN", "starting_structure": "a calculated one from the Alexandria database"}, "ground_state": {"method": "r²SCAN", "program": "dft", "energy_above_hull_meV_per_atom": 25, "magnetic_order": "none"}, "notes_on_the_results": {"notes": ["On their own k-mesh, these sums have 0.47 states per eV and atom at the Fermi level.", "The remaining notes are on the crystal's structure and ground state.", "The crystal lies 25 meV per atom above another structure of this formula, one from Alexandria in space group I4/mmm."]}, "run_times": {"this_property": ["r²SCAN single point with band energies, 5 runs (4 atoms, 864 k-points): from 5 s (bands at 60 k-points) to 12 s (bands at 320 k-points) on 4 vCPUs (Intel Xeon), summing to 44 s.", "BoltzTraP2, band interpolation and Boltzmann transport, 3 runs (4 atoms, 3 bands): from 15 s (140 irreducible k-points) to 16 s (330 irreducible k-points) on 4 vCPUs (AMD EPYC), summing to 47 s.", "Together these used 6.1 vCPU-minutes."]}}